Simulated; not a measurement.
{"formula": "ScZr2TiBi2", "space_group": "I4mm", "property": "magnetic ground state among collinear orders", "method": {"name": "r²SCAN", "program": "dft", "known_error": "On metals with no moment on V to Ni or in an f shell in our tests, it told rightly whether a magnet has a net moment or is an antiferromagnet in 4 of 7, gave moments to 7 of 18 that have no magnetic order, and made weak magnets' moments several times too large. Its competing phases and elements may have used any of our builds. Put on one zero, their energies agreed within 0.13 meV per atom in nine of ten, but about one magnetic run in fifty ended in another state."}, "notes": ["The moments are spins alone, and a site's is that within a sphere whose radius is about 0.4 of its atom's shortest bond.", "The values with spin–orbit coupling rest on a further run, with no atom moved and the spins started along c. All the others leave it out.", "r²SCAN can give a metal moments that are too large, or that the real one lacks, and can choose the wrong order."], "caution": "Some of these results are doubtful; see the notes after them.", "structure": {"cell": {"a": 4.269, "c": 15.657}, "sites": [["Sc", "2a", 0, 0, 0], ["Zr", "4b", 0, 0.5, 0.172], ["Ti", "2a", 0, 0, 0.3266], ["Bi", "2a", 0, 0, 0.5225], ["Bi", "2a", 0, 0, 0.8144]], "relaxed_in": "r²SCAN", "starting_structure": "a calculated one from the Open Quantum Materials Database"}, "values": {"magnetic_order": "antiferromagnetic", "kind_of_order_is_decided_in_this_method": true, "net_moment_μB_per_formula_unit": 0.0, "site_moments_μB": {"Sc": [0.04, -0.04], "Ti": [1.4, -1.4]}, "with_spin_orbit": {"sizes_of_spin_moments_μB": {"Ti": 1.42}}, "without_it_on_the_same_k_points": {"sizes_of_spin_moments_μB": {"Ti": 1.4}}, "list_of_orders": [{"order": "the ground state's order (spins opposed in all of the Ti–Ti pairs at 4.24 Å and half at 8.42 Å)", "energy_meV_per_magnetic_atom": -21}, {"order": "spins opposed in 3/4 of the Ti–Ti pairs at 4.24 Å and half at 8.42 Å", "energy_meV_per_magnetic_atom": -19.4}, {"order": "spins opposed in none of the Ti–Ti pairs at 4.24 Å and all at 8.42 Å", "energy_meV_per_magnetic_atom": -11.8}, {"order": "spins opposed in half of the Ti–Ti pairs at 4.24 Å and half at 8.42 Å", "energy_meV_per_magnetic_atom": -9.8}, {"order": "parallel spins (1.1 μB on Ti)", "energy_meV_per_magnetic_atom": 0}]}, "ground_state": {"method": "r²SCAN", "program": "dft", "energy_above_hull_meV_per_atom": 85}, "notes_on_the_results": {"notes": ["By their coarse meshes of k-points, the list's energies can be several meV off.", "Spins are opposed in all of the Ti–Ti pairs at 4.27 Å and in none at 6.04 Å. The spins form alternating (110) layers, 3.0 Å apart.", "This is the lowest state found from six collinear starts. The list's distances and energies, per Ti, are from rougher runs with fewer k-points, on the structure relaxed from parallel spins. With the two compared states relaxed and with the full k-points, this state lies 30 meV per Ti below parallel spins. The list leaves out the state without moments, which lies at +108."]}}